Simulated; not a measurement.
{"formula": "Y3RhIn3Ge2", "space_group": "P-62m", "property": "plasma frequency and Fermi velocity", "method": {"name": "r²SCAN", "program": "The DFT code and BoltzTraP2 26.3.1", "known_error": "In our tests on 28 metals, its plasma frequencies missed the measured ones by 13% in the median and were mostly too high, most of all in the magnets Fe and FeSn, at 1.7 and 2.6 times the measured."}, "notes": ["BoltzTraP2 interpolated the bands from 96 irreducible k-points. The sums over the Fermi surface are at 300 K, without spin–orbit coupling. The plasma frequency is Drude's, unscreened. All electrons are taken to have one mean free path λ, which isn't calculated. Correlations that make electrons heavier are left out."], "values": {"plasma_frequency_eV": 2.76, "rms_fermi_velocity_1e5_m_per_s": 5.11, "resistivity_times_mean_free_path_1e-16_ohm_m2": 34.0, "lowest_plasma_frequency_eV": 2.64, "highest_plasma_frequency_eV": 2.98, "resistivity_times_mean_free_path_along_best_axis_1e-16_ohm_m2": 26.2, "resistivity_times_mean_free_path_along_worst_axis_1e-16_ohm_m2": 39.8}, "structure": {"cell": {"a": 7.268, "c": 4.306}, "sites": [["Y", "3f", 0.4066, 0, 0], ["Rh", "1a", 0, 0, 0], ["In", "3g", 0.7576, 0, 0.5], ["Ge", "2d", "1/3", "2/3", 0.5]], "relaxed_in": "r²SCAN", "starting_structure": "a calculated one from the Open Quantum Materials Database"}, "ground_state": {"method": "r²SCAN", "program": "dft", "energy_above_hull_meV_per_atom": 0, "magnetic_order": "none"}, "notes_on_the_results": {"notes": ["The plasma frequency is 2.64 eV in the ab plane and 2.98 along c, with a root mean square of 2.76. On their own k-mesh, these sums have 0.24 states per eV and atom at the Fermi level.", "The resistivity times λ is 39.8 × 10⁻¹⁶ Ω m² in the ab plane and 26.2 along c, with a harmonic mean of 34.0."]}, "run_times": {"this_property": ["r²SCAN single point with band energies, 2 runs (9 atoms, 324 k-points): 24 s (bands at 48 k-points) and 33 s (bands at 96 k-points) on 4 vCPUs (AMD EPYC).", "r²SCAN single point with band energies (9 atoms, 324 k-points, bands at 320 k-points): 19 s on 16 vCPUs (AMD EPYC).", "BoltzTraP2, band interpolation and Boltzmann transport, 2 runs (9 atoms, 6 bands): 4 s (48 irreducible k-points) and 4 s (96 irreducible k-points) on 4 vCPUs (AMD EPYC).", "Together these used 9.4 vCPU-minutes."]}}